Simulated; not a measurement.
{"title": "Diffusion of Pd through CsCl-type RuSi, by Ru vacancies", "series": ["Guests in CsCl-type RuSi, on the Ru site", "Pd in silicides, on a metal's site"], "method": "Plane-wave PAW DFT in our DFT code, in a neutral periodic cell of the ideal crystal, of fixed size, at 0 K, with no zero-point energy or spin–orbit coupling. The learned potential PET-OMat-S 1.0 proposed starting structures, and gives none of the values. r²SCAN relaxed them with quicker settings: a 2×2×2 k-mesh, a smearing of 0.2 eV, coarser grids, larger cores for a host's late metals, and plane waves that fade out around 390 eV. r²SCAN's energies are single points at those structures, on a 6×6×6 mesh (interpolated from a coarser one) with that cutoff at 450 eV and a search for lower electronic and magnetic states, and are extrapolated from a smearing of 0.1 eV to none. PBEsol, RPBE and optB86b-vdW gave single points on the coarse mesh, with spin only where r²SCAN has moments and with those structures stretched to each one's own lattice, and take r²SCAN's correction for the mesh.", "search": "The potential found 4 forms and tried 20 paths between them. r²SCAN then made 5 relaxations, screened the saddles that could matter by single points, and made 3 climbing-image elastic bands, from bent starts. No saddle's vibrations were calculated. The search allows one vacancy, within 5.3 Å of the guest, and at most one host atom on a wrong site, so it leaves out clusters of vacancies. This is diffusion through the perfect lattice, while in a real film grain boundaries are often much faster.", "definitions": "The migration barrier is the highest saddle of the lowest path found on which the guest can travel without end, over the defect's lowest form. The pair has to travel as a whole, so the vacancy must also get round the guest, or leave it and come back. A binding energy is positive where the two attract. The activation energies are the highest saddle over the lone guest on its site, with and without the cost of making the vacancy, and hold at low temperature while few guests are paired. But where a vacancy costs less than the binding energy, most guests on these sites are paired in equilibrium, so the one with equilibrium vacancies counts from the pair, and equals the migration barrier. Clusters aren't allowed for. A guest that prefers another sort of site has to pay that difference too. A removed host atom goes to a reservoir at either of two limits. Each is where the host meets that pure element (hexagonal close-packed Ru; diamond-cubic Si) or, if that comes first, where the other element's vacancies cost nothing. Each method has its own limits, which are named as in r²SCAN. These are outer bounds, which ignore antisites, the host's other compounds and any that the guest would form. A relaxation volume is by how much the defect would swell a free crystal, and directions are on the conventional cell's three axes.", "known_errors": "Against measurements, the main method's activation energies with equilibrium vacancies, taken at a pure element's chemical potential or midway between the two and not at these records' narrower limits, were 51% off on average (2.25 eV, and at worst 101% too high, for Mo in MoSi₂) for 10 cases in TiC, ZrC, NbC, NiAl, MoSi₂, TiSi₂, CoSi₂ and TiN, and 9 were too high. That misses our mark for the values. The other functionals erred alike. The cell's size and the search's limits explain a part. The rest, which wasn't tested, is probably that real samples are off stoichiometry, and diffuse by clusters of defects or along boundaries. So diffusion in a real film may be many decades faster. The barrier wasn't checked apart from the other terms. In tests, a final mesh 1.6 times as dense moved 9 barriers by 0.01 eV on average (0.4% of their size, and 0.03 eV at most), and 21 vacancies' formation energies by 0.03 eV on average (1.4% of their size, and 0.13 eV at most). Cells of twice the size moved 14 barriers by 0.09 eV on average (3.0% of their size, and 0.39 eV at most), and 12 vacancies' formation energies by 0.07 eV on average (2.3% of their size, and 0.29 eV at most). VASP in our DFT code's place moved 7 barriers by 0.01 eV on average (0.3% of their size, and 0.02 eV at most), and 4 vacancies' formation energies by 0.01 eV on average (0.3% of their size, and 0.02 eV at most). The search can miss a lower path or form. Of 53 routes that a test searched again, twice as hard and with other potentials, 4 ended with a saddle or a resting form over 0.1 eV lower, and 2 with one that much higher, by up to 23% of the barrier. Binding energies are less sure in proportion. The denser mesh moved 7 of them by 0.03 eV on average (9% of their size, and 0.06 eV at most), and the larger cells moved 10 by 0.04 eV (10%, and 0.14 eV at most).", "doubts": ["Some of these results are doubtful; see the notes after them."], "host": {"name": "CsCl-type RuSi", "structure": "CsCl type", "space_group": "Pm-3m (221)", "r²SCAN lattice constants, Å": [2.914, 2.914, 2.914], "r²SCAN bulk modulus, GPa": 279, "supercell": "108 sites, at least 12.36 Å from their images", "formation energy, eV per atom": {"r²SCAN": -0.65, "PBEsol": -0.71, "RPBE": -0.6, "optB86b-vdW": -0.59}, "r²SCAN mean Bader charges, e": {"Ru": -0.78, "Si": 0.78}, "r²SCAN chemical potentials, in eV from the pure elements'": {"Si-rich": {"Ru": -1.3, "Si": 0.0}}}, "values": {"migration barrier, eV": {"r²SCAN": 3.95, "PBEsol": 3.88, "RPBE": 3.53, "optB86b-vdW": 3.66}, "vacancy's formation energy, eV": {"against pure Ru": {"r²SCAN": 1.98, "PBEsol": 2.03, "RPBE": 1.86, "optB86b-vdW": 1.89}, "Ru-rich (where Si vacancies cost nothing)": {"PBEsol": 1.52, "RPBE": 1.13, "optB86b-vdW": 1.31}, "Si-rich": {"r²SCAN": 0.68, "PBEsol": 0.6, "RPBE": 0.66, "optB86b-vdW": 0.71}}, "activation energy with equilibrium vacancies, eV": {"Ru-rich (where Si vacancies cost nothing)": {"r²SCAN": 4.49, "PBEsol": 5.05, "RPBE": 4.33, "optB86b-vdW": 4.65}, "Si-rich": {"r²SCAN": 4.22, "PBEsol": 4.13, "RPBE": 3.86, "optB86b-vdW": 4.05}}, "binding energy of the lowest pair, eV": {"r²SCAN": 0.4, "PBEsol": 0.35, "RPBE": 0.33, "optB86b-vdW": 0.33}, "activation energy at a fixed concentration of vacancies, eV": {"r²SCAN": 3.54, "PBEsol": 3.53, "RPBE": 3.2, "optB86b-vdW": 3.34}, "r²SCAN binding energy of a pair 5.05 Å apart, partly with the quicker settings, eV": 0.26, "the path's highest hop that moves the guest": {"in which": "the guest moves 2.91 Å", "its top over the lowest pair, eV": {"r²SCAN": 2.24, "PBEsol": 2.32, "RPBE": 2.0, "optB86b-vdW": 2.12}}, "directions": "That barrier is for travel in all three dimensions."}, "rates": {"about": "Each is log₁₀ of a rate in s⁻¹, as ν exp(−E/kT) with that functional's energy. ν is 4.6 THz, the frequency in a sine-shaped well of the limiting hop's r²SCAN height, length and mass. That leaves out the entropy and the number of equivalent hops, which can add two or more decades, and an error of 0.1 eV is 0.75 decades at 400 °C.", "one pair's passages over the highest saddle": {"100 °C": {"r²SCAN": -40.7, "PBEsol": -39.7, "RPBE": -35.0, "optB86b-vdW": -36.8}, "400 °C": {"r²SCAN": -16.9, "PBEsol": -16.4, "RPBE": -13.8, "optB86b-vdW": -14.8}, "800 °C": {"r²SCAN": -5.9, "PBEsol": -5.5, "RPBE": -3.9, "optB86b-vdW": -4.6}}}, "the lowest form, in r²SCAN": {"form": "The guest is on a site of Ru, 0.0 Å from its centre. Empty site: Ru (2.9 Å from the guest).", "guest's nearest atoms' distances, Å": {"Si": [2.57, 2.57, 2.57, 2.57, 2.58, 2.58, 2.58, 2.58], "Ru": [2.88, 2.88, 2.88, 2.89, 2.9]}, "guest's Bader charge, e": -0.72, "guest's Bader volume, Å³": 15.6, "guest's moment, μB": 0.0, "relaxation volume, Å³": -1.9, "atoms around the guest (x y z from it, Å)": "Si -1.45 1.45 1.54; Si -1.45 -1.45 1.54; Si 1.45 1.45 1.54; Si 1.45 -1.45 1.54; Si -1.49 -1.49 -1.49; Si -1.49 1.49 -1.49; Si 1.49 1.49 -1.49; Si 1.49 -1.49 -1.49; Ru -2.88 0.00 0.00; Ru 0.00 -2.88 0.00; Ru 0.00 2.88 0.00; Ru 2.88 0.00 0.00; Ru 0.00 0.00 -2.90"}, "the highest saddle, in r²SCAN": {"on a hop in which": "an atom of Ru moves 2.89 Å", "that atom's nearest atoms' distances, Å": {"Si": [2.2, 2.2, 2.37, 2.37]}, "guest's nearest atoms' distances, Å": {"Si": [2.52, 2.52, 2.56, 2.56, 2.57, 2.57, 2.59, 2.59], "Ru": [2.85, 2.87, 2.87, 2.87, 3.04]}, "guest's Bader charge, e": -0.71, "guest's Bader volume, Å³": 15.2, "guest's moment, μB": 0.0, "relaxation volume, Å³": 5.4, "atoms around the guest (x y z from it, Å)": "Si -1.45 -1.49 -1.42; Si -1.45 1.49 -1.42; Si 1.55 -1.46 -1.42; Si 1.55 1.46 -1.42; Si 1.56 1.42 1.46; Si 1.56 -1.42 1.46; Si -1.42 1.45 1.61; Si -1.42 -1.45 1.61; Ru -2.85 0.00 0.09; Ru 0.05 0.00 -2.87; Ru 0.06 -2.86 0.11; Ru 0.06 2.86 0.11; Ru 3.04 0.00 -0.02"}, "path": {"about": "Energies here are r²SCAN's with the quicker settings, over form A, which is the lowest with the final ones. These hops can be repeated without end, and each round advances the guest by 1.68 Å along [1 -1 -1] on average.", "forms": {"A": {"energy, eV": 0.0, "form": "The guest is on a site of Ru, 0.0 Å from its centre. Empty site: Ru (2.9 Å from the guest)."}, "B": {"energy, eV": 0.18, "form": "The guest is on a site of Ru, 0.01 Å from its centre. Empty site: Ru (4.1 Å from the guest)."}}, "hops": [{"from": "A", "to": "B", "in which": "an atom of Ru moves 2.89 Å", "top, eV": 3.67}, {"from": "B", "to": "A", "in which": "an atom of Ru moves 2.89 Å", "top, eV": 3.67}, {"from": "A", "to": "A", "in which": "the guest moves 2.91 Å", "top, eV": 2.15}]}, "notes_on_the_results": {"doubts": ["In r²SCAN the guest and a vacancy on the Ru sites still attract by 0.26 eV when 5.05 Å apart. If that comes from the cell's size, that site's solution, binding and activation energies are off by up to as much.", "A host atom's hop limits the path, and atoms can take wrong sites well under its top. Cycles with two host atoms on wrong sites weren't tried, so the barrier is an upper bound."]}, "run_times": ["r²SCAN relaxation of the perfect supercell, in our DFT code (108 atoms): 90 s on 16 vCPUs (Intel Xeon).", "r²SCAN single points at the full cutoff, on the fine mesh with a search for lower electronic states, and on the coarse mesh, in our DFT code, 6 runs (107 to 108 atoms): 42 to 58 s each on one H100.", "single points in PBEsol, RPBE, optB86b-vdW, in our DFT code, 4 runs (107 to 108 atoms): 10 to 23 s each on one H100.", "relaxations of a reference crystal or molecule in each functional, in our DFT code, 8 runs (1 to 8 atoms): 6 to 15 s each on 8 vCPUs (AMD EPYC, Intel Xeon).", "a search for forms and paths with the learned potential PET-OMat-S 1.0, which only proposes structures (107 atoms): 285 s on 8 vCPUs (Intel Xeon).", "a stretch of the search for the lowest path, which is many r²SCAN relaxations and elastic bands, in our DFT code (107 atoms): 50 s on one H100.", "a search for single sites' forms with the learned potential PET-OMat-S 1.0, which only proposes structures, 2 runs (107 to 108 atoms): 35 to 286 s each on 4 vCPUs (Intel Xeon).", "r²SCAN relaxations of one site, in our DFT code, 2 runs (107 to 108 atoms): 37 to 45 s each on 8 vCPUs (AMD EPYC, AMD EPYC 9755)."]}